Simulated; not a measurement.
{"formula": "HfZr2Ni4Sb4", "space_group": "I-42m", "property": "spin–orbit splittings at the band edges", "method": {"name": "r²SCAN with spin–orbit coupling", "program": "dft", "known_error": "In our tests on 11 semiconductors with no atom heavier than tellurium, r²SCAN's split-off energies were typically 5% under the measured ones (in Carrier and Wei, arXiv:cond-mat/0403409), while its gaps are usually too narrow, and its spin splittings have had only one test against measurement (Sakano et al., arXiv:1205.3005)."}, "notes": ["The bands, and so the gap, were made self-consistent with spin–orbit coupling, with no atom moved.", "Coordinates of k are in the reciprocal axes of the conventional cell."], "caution": "The crystal's structure or ground state is in some doubt; see the notes after the results.", "values": {"r²SCAN_gap_without_the_coupling_eV": 0.77, "r²SCAN_gap_with_the_coupling_eV": 0.76, "valence_top_at": "near k = (0.51, 0.49, 0.06)", "conduction_bottom_at": "near k = (0.02, 0.01, 0.99)", "valence_spin_splitting_meV": 5, "valence_spin_splitting_coefficient_α_eV_Å": 0.16, "conduction_spin_splitting_meV": 4, "conduction_spin_splitting_coefficient_α_eV_Å": 0.09}, "structure": {"cell": {"a": 6.059, "c": 11.991}, "sites": [["Hf", "2a", 0, 0, 0], ["Zr", "4d", 0, 0.5, 0.25], ["Ni", "8i", 0.239, 0.239, 0.1283], ["Sb", "4c", 0, 0.5, 0], ["Sb", "4e", 0, 0, 0.2624]], "relaxed_in": "r²SCAN", "starting_structure": "a calculated one from the Open Quantum Materials Database"}, "ground_state": {"method": "r²SCAN", "program": "dft", "energy_above_hull_meV_per_atom": 1, "magnetic_order": "none"}, "notes_on_the_results": {"notes": ["Without the coupling, neither edge is a threefold level that lies clear of the other bands, so no split-off energy is given.", "Spins at the valence edge: the band's two branches lie 4.8 meV apart. The edge lies 0.036 Å⁻¹ from the zone-boundary point k = (0.5, 0.5, 0), where time reversal makes them meet, and under 1 meV higher than the band there. Near that point they part by 2αk, with a linear coefficient α of 0.16 eV Å along [1 −1 0] and next to nothing across it. The edge's offset is partly in a direction with less splitting, and parts the levels only as 0.015 Å⁻¹ would at the largest α. The spins keep mostly to one axis, along [1 1 0]. Their component along it makes up 100% of their squared length, with each direction of k weighted by its splitting squared. The points that are equivalent to it, or nearly, have other axes, and over them all the share is 50%. Rashba's pattern makes up 43% of the spins' squared length, with the same weights.", "Spins at the conduction edge: the band's two branches lie 3.6 meV apart. The edge lies 0.025 Å⁻¹ from the zone-boundary point k = (0, 0, 1), where time reversal makes them meet, and 1.0 meV lower than the band there. Near that point they part by 2αk, with a linear coefficient α of 0.09 eV Å across [0 0 1] and next to nothing along it. The two branches carry next to no spin. What they have is about 5% of a full spin, and its share on one axis, 50%, doesn't count.", "The remaining notes are on the crystal's structure and ground state.", "Without spin–orbit coupling, a narrow gap in r²SCAN of a compound of Sb, Te, Hg or Tl can be too wide as well as too narrow."]}, "run_times": {"this_property": ["r²SCAN+SOC single point with band energies (11 atoms, 75 k-points, with a search for the band edges over many further k-points): 62 s on 16 vCPUs (AMD EPYC)."]}}